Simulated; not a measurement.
{"formula": "SrCdMnF6", "space_group": "P4_2nm", "property": "relaxed structure and formation energy", "method": {"name": "r²SCAN+U (U = 1.7 eV on Mn)", "program": "dft", "known_error": "On oxides and halides with a U in our tests, it missed measured formation enthalpies by 0.03 eV per atom and volumes by 1% on average. Its competing phases and elements may have used any of our builds. Put on one zero, their energies agreed within 0.13 meV per atom in nine of ten, but about one magnetic run in fifty ended in another state."}, "notes": ["A learned potential took the relaxation's first steps, and DFT finished it. No distortion of lower symmetry was looked for, except any that an order of spins or orbitals brings, so the crystal may be unstable against one.", "The hull is built from a list of measured and predicted phases of these elements, in the same method. Most of those were relaxed by a learned potential and then loosely by DFT, which in a few left the potential's cell as it was.", "The energies of the metals with a U, and of O₂, F₂ and Cl₂, each have a shift that is fitted to measured formation enthalpies.", "In our tests on fluorides of Cr and Co, the method favoured the metal's higher valence by about 0.2 eV per metal atom, which bears on the energy above the hull.", "A label such as F1 counts that element's sites, in the structure's order.", "The formation energy is relative to fcc Sr (ferromagnetic in r²SCAN, unlike the real metal; the moments lower that metal by about 8 meV per Sr atom), hcp Cd, Mn's fitted energy and F₂'s fitted energy.", "Our list of phases has no other structure of this formula, so none was compared.", "In our tests on five chlorides and bromides, the gap in r²SCAN with a U was up to 1.5 eV too narrow. We have tested no fluoride, whose gap may be several eV too narrow.", "r²SCAN+U can choose the wrong magnetic order, or give one to a crystal that really has none."], "caution": "Some of these results are doubtful; see the notes after them.", "structure": {"cell": {"a": 5.179, "c": 10.592}, "sites": [["Sr", "2a", 0, 0, 0], ["Cd", "2a", 0, 0, 0.3315], ["Mn", "2a", 0, 0, 0.6668], ["F", "4c", 0.1768, 0.1768, 0.5057], ["F", "4c", 0.1968, 0.1968, 0.8163], ["F", "4c", 0.2104, 0.2104, 0.1764]], "relaxed_in": "r²SCAN+U (U = 1.7 eV on Mn)", "before_relaxation": {"source": "a calculated one from the Alexandria database", "space_group": "P4_2nm", "cell": {"a": 5.255, "c": 10.724}, "sites": [["Sr", "2a", 0, 0, 0], ["Cd", "2a", 0, 0, 0.3316], ["Mn", "2a", 0, 0, 0.6668], ["F", "4c", 0.1778, 0.1778, 0.5062], ["F", "4c", 0.1959, 0.1959, 0.817], ["F", "4c", 0.2107, 0.2107, 0.1752]]}}, "values": {"formation_energy_eV_per_atom": -3.168, "energy_above_hull_meV_per_atom": 71, "band_gap_eV": 2.8, "gap_is_direct": false, "least_direct_gap_eV": 2.9, "density_g_per_cm3": 4.31, "volume_Å3_per_atom": 15.78, "magnetic_order": "ferromagnetic", "kind_of_order_is_decided_in_this_method": false, "net_moment_μB_per_formula_unit": 5.0, "dimensions_of_bonding": 3, "is_polar": true, "nearest_neighbours_Å": {"Mn–F": 2.12, "Cd–F": 2.23, "Sr–F": 2.37}, "neighbours": {"Sr": "6 F (2 at 2.37 and 4 at 2.42 Å) [SrF₆ octahedron, angles 73 to 104°]", "Cd": "6 F (2 at 2.23 and 4 at 2.25 Å) [CdF₆ octahedron, angles 70 to 102°]", "Mn": "6 F (2 at 2.12 and 4 at 2.14 Å) [MnF₆ octahedron, angles 74 to 100°]", "F1": "1 Mn at 2.14 Å, 1 Cd at 2.25 Å and 1 Sr at 2.37 Å", "F2": "1 Mn at 2.14 Å, 1 Cd at 2.23 Å and 1 Sr at 2.42 Å", "F3": "1 Mn at 2.12 Å, 1 Cd at 2.25 Å and 1 Sr at 2.42 Å"}, "shortest_distances_of_other_pairs_Å": {"Sr–Cd": 3.51, "Sr–Mn": 3.53, "Cd–Mn": 3.55}, "lowest_mixture_of_other_formulas": [{"formula": "CdF2", "space_group": "Fm-3m", "share_of_atoms": 0.333, "formation_energy_eV_per_atom": -2.509, "structure_is_from": "the Materials Project"}, {"formula": "MnF2", "space_group": "P4_2/mnm", "share_of_atoms": 0.333, "formation_energy_eV_per_atom": -2.953, "structure_is_from": "the Materials Project"}, {"formula": "SrF2", "space_group": "Fm-3m", "share_of_atoms": 0.333, "formation_energy_eV_per_atom": -4.254, "structure_is_from": "the Materials Project"}], "energy_above_that_mixture_meV_per_atom": 71}, "notes_on_the_results": {"notes": ["Another state ties with parallel spins, which are shown by convention.", "The lowest orders that were compared lie within 1 meV per magnetic atom of each other, so in this method the crystal would order only below about 10 K, if at all, unless other pairs of spins couple more strongly.", "Through its 6 F, Sr shares edges with 1 Cd and 1 Mn, and corners with 4 Cd and 4 Mn. Through its 6 F, Cd shares edges with 1 Sr and 1 Mn, and corners with 4 Sr and 4 Mn. Through its 6 F, Mn shares edges with 1 Sr and 1 Cd, and corners with 4 Sr and 4 Cd.", "The magnetic order is undecided, since the lowest states are too close to rank with confidence.", "The gap depends on the order: in r²SCAN+U and on the same k-points, another state, with opposed spins and no net moment, has a gap that is 0.18 eV wider.", "Occupations of the d shells' natural orbitals, out of 1 for each spin, with U = 1.7 eV on Mn: Mn, majority 1.00 × 3, 0.99 × 2 and minority 0.07 × 2, 0.02 × 3.", "The band gap is indirect, from a point near k = (0.29, 0.12, 0.04) to Γ. Both edges of the gap belong to the majority spin. The least direct gap within one spin lies at Γ. Here k is in the reciprocal axes of the conventional cell."]}, "run_times": {"relaxation_and_ground_state": ["The learned potential PET-OMat, first guess at the structure, which DFT may not use (18 atoms): 8 s on 4 vCPUs (AMD EPYC).", "r²SCAN+U single point, 10 runs (spin-polarised): from 21 s (18 atoms, 32 k-points, light settings) to 80 s (18 atoms, 128 k-points) on 4 vCPUs (Intel Xeon), summing to 6.3 min.", "r²SCAN+U single point, 3 runs (36 atoms, spin-polarised): from 24 s (16 k-points, light settings) to 89 s (64 k-points) on 16 vCPUs (Intel Xeon), summing to 3.1 min.", "r²SCAN+U relaxation (18 atoms, 36 k-points, spin-polarised, 6 steps): 8 s on 16 vCPUs (AMD EPYC).", "r²SCAN+U single point with band energies, 3 runs (18 atoms, 128 k-points, spin-polarised): from 9 s (bands at 18 k-points) to 28 s (bands at 43 k-points) on 16 vCPUs, summing to 46 s.", "Together these used 89 vCPU-minutes."]}}